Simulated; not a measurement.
{"formula": "CsErSnI6", "space_group": "P312", "property": "electric field gradients and quadrupole couplings", "method": {"name": "r²SCAN+rVV10", "program": "our DFT code", "known_error": "In our tests on 74 crystals, 83 quadrupole couplings of various elements lay typically 10% from the measured ones, and within 25% four times in five, though small ones can be far off."}, "notes": ["The gradients are for atoms at rest. Vzz is the tensor's principal value of largest size. A coupling is the size of eQVzz/h, for the isotope's tabulated quadrupole moment Q (Stone, IAEA, INDC(NDS)-0833, 2021).", "Spin–orbit coupling is left out, which can move the gradients at and beside Sn and I. In our tests it moved some heavy elements' by next to nothing, and Bi's in Bi₂Se₃ by over half.", "Any hyperfine field from the 4f moments of Er is left out.", "The remaining notes are on the crystal's structure and ground state.", "Er is calculated as trivalent, with its 4f electrons held in the core, so their moment and levels are left out. Its PAW file is pslibrary's, regenerated with an added f projector that was set by agreement with VASP.", "The gap in r²SCAN+rVV10 is usually too narrow, but the 4f levels that are left out, above all Pr's and Tb's, can really lie inside a wide gap, and make the real one narrower still.", "With spin–orbit coupling a gap in r²SCAN+rVV10 is usually too narrow, so it needn't be nearer the real one than the gap without.", "The ground state's values with spin–orbit coupling are our DFT code's without it, plus the changes that VASP finds in r²SCAN, since our DFT code can't add it with our PAW files that hold 4f electrons in the core."], "caution": "The crystal's structure or ground state is in some doubt; see the notes after the results.", "structure": {"cell": {"a": 8.024, "c": 7.928}, "sites": [["Cs", "1a", 0, 0, 0], ["Er", "1d", "1/3", "2/3", 0.5], ["Sn", "1f", "2/3", "1/3", 0.5], ["I", "6l", 0.0151, 0.3868, 0.275]], "relaxed_in": "r²SCAN+rVV10", "starting_structure": "a calculated one from the Alexandria database"}, "values": {"sites": {"Cs": {"Vzz_1e21_V_per_m2": -1.18, "asymmetry": 0.0, "isotope": "133Cs", "quadrupole_coupling_size_MHz": 0.098, "highest_NQR_line_MHz": 0.021}, "Er": {"Vzz_1e21_V_per_m2": null}, "Sn": {"Vzz_1e21_V_per_m2": -0.63, "asymmetry": 0.0}, "I": {"Vzz_1e21_V_per_m2": -17.6, "asymmetry": 0.57, "Vzz_axis": "at 89° to its shortest bond (to Er)", "isotope": "127I", "quadrupole_coupling_size_MHz": 293, "highest_NQR_line_MHz": 83.1}}}, "ground_state": {"method": "r²SCAN+rVV10", "program": "our DFT code", "energy_above_hull_meV_per_atom": 46, "magnetic_order_without_4f_moments": "none"}, "notes_on_the_results": {"notes": ["In 10²¹ V/m², Vzz comes out as −1.96 (asymmetry 0.00) at Er. That isn't given as a value, since the 4f electrons are frozen as a round shell, which leaves out their own gradient.", "By Löwdin's projections, I's p orbital along the axis of Vzz holds 1.88 electrons, and the two across it 1.72 each on average. These counts move charge from anions to cations, so they compare only between sites with like neighbours, and to about 0.03 electron. In our tests an imbalance of under 0.2 electron followed the gradient poorly.", "The remaining notes are on the crystal's structure and ground state.", "The ground state's band edges weren't searched for again with spin–orbit coupling, so its gap with that may be too wide."]}, "run_times": {"this_property": ["Our DFT code, r²SCAN+rVV10 single point with electric field gradients (9 atoms, 5×5×5 k-mesh): 55 s on 4 vCPUs (Intel Xeon).", "Our DFT code, r²SCAN+rVV10 single point (9 atoms, 5×5×5 k-mesh): 63 s on 4 vCPUs (Intel Xeon).", "Together these used 7.9 vCPU-minutes."]}}